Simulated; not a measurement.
{"formula": "Y4SbSe3", "space_group": "I4/mmm", "property": "plasma frequency and Fermi velocity", "method": {"name": "r²SCAN+rVV10", "program": "The DFT code and BoltzTraP2 26.3.1", "known_error": "In our tests on 28 metals, its plasma frequencies missed the measured ones by 13% in the median and were mostly too high, most of all in the magnets Fe and FeSn, at 1.7 and 2.6 times the measured."}, "notes": ["BoltzTraP2 interpolated the bands from 1590 irreducible k-points. The sums over the Fermi surface are at 300 K, without spin–orbit coupling. The plasma frequency is Drude's, unscreened. All electrons are taken to have one mean free path λ, which isn't calculated. Correlations that make electrons heavier are left out."], "caution": "The crystal's structure or ground state is in some doubt; see the notes after the results.", "values": {"plasma_frequency_eV": 5.21, "rms_fermi_velocity_1e5_m_per_s": 7.62, "resistivity_times_mean_free_path_1e-16_ohm_m2": 14.5, "lowest_plasma_frequency_eV": 4.8, "highest_plasma_frequency_eV": 5.4, "resistivity_times_mean_free_path_along_best_axis_1e-16_ohm_m2": 13.7, "resistivity_times_mean_free_path_along_worst_axis_1e-16_ohm_m2": 16.5}, "structure": {"cell": {"a": 5.868, "c": 11.709}, "sites": [["Y", "4c", 0, 0.5, 0], ["Y", "4e", 0, 0, 0.2551], ["Sb", "2a", 0, 0, 0], ["Se", "2b", 0, 0, 0.5], ["Se", "4d", 0, 0.5, 0.25]], "relaxed_in": "r²SCAN+rVV10", "starting_structure": "a calculated one, made by putting other elements into a structure from the Materials Project or the Crystallography Open Database and relaxing it with the learned potential PET-OMat"}, "ground_state": {"method": "r²SCAN+rVV10", "program": "dft", "energy_above_hull_meV_per_atom": 14, "magnetic_order": "none"}, "notes_on_the_results": {"notes": ["The plasma frequency is 5.40 eV in the ab plane and 4.80 along c, with a root mean square of 5.21. On their own k-mesh, these sums have 0.45 states per eV and atom at the Fermi level.", "The resistivity times λ is 13.7 × 10⁻¹⁶ Ω m² in the ab plane and 16.5 along c, with a harmonic mean of 14.5.", "The remaining notes are on the crystal's structure and ground state.", "Another structure of this formula, one from Alexandria in space group Cmmm, lies 6 meV per atom below the crystal."]}, "run_times": {"this_property": ["r²SCAN+rVV10 single point with band energies (8 atoms, 245 k-points, bands at 46 k-points): 12 s on 4 vCPUs (AMD EPYC).", "r²SCAN+rVV10 single point with band energies, 8 runs (8 atoms, 245 k-points): from 9 s (bands at 105 k-points) to 33 s (bands at 1,590 k-points) on 16 vCPUs (AMD EPYC), summing to 2.2 min.", "BoltzTraP2, band interpolation and Boltzmann transport, 5 runs (8 atoms, 6 bands): from 6 s (46 irreducible k-points) to 20 s (1,590 irreducible k-points) on 4 vCPUs (Intel Xeon), summing to 59 s.", "Together these used 40 vCPU-minutes."]}}